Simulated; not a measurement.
{"material": "amorphous Ti₀.₈Ta₀.₂O₂.₁ on GaN", "family": "amorphous insulators on GaN and silicon carbide", "design": {"channel": "GaN", "host": "Ti", "guest": "Ta", "share": 0.2, "nitrogen": 0}, "what": "one periodic stack of amorphous Ti₀.₈Ta₀.₂O₂.₁ and GaN(0001), with two interfaces", "formula": "Ga120Ta6Ti24H18N120O72", "method": "Quenched from the melt with the learned potential PET-MAD, and partly relaxed in r²SCAN with the channel's inner planes held. The barriers use this stack's line-up, HSE06 edges for the channel, and dielectric-dependent PBE0 edges for the vibrating glass. The channel is two mirrored halves, whose backs are capped with hydrogen and face each other across a gap.", "check_against_measurements": {"summary": "Barriers for holes were compared with 18 photoemission values from three groups, mostly of simple oxides on GaN. A change of insulator within one group's values was 0.63 eV off, against 1.03 eV for predicting no change, but among the metal oxides alone it was hardly better than predicting no change. Barriers for electrons failed the same check (1.6 eV off, no better than no change), and oxynitrides, the interface's own dipole and the other properties are unchecked.", "properties": {"barrier for holes": {"bar": "missed, with an error in a change of 0.63 eV, where 0.5 was allowed and predicting no change gives 1.03", "least_change_taken_as_resolved": "0.65 eV"}}, "failed": {"barrier for electrons": "an error in a change of 1.63 eV, against a bar of 0.50 and 1.60 for predicting no change"}}, "known_limit": "Against 12 measured cases on GaN and SiC, ten of this method's conduction edges were within about 0.8 eV, as often high as low. MgO's was about 3 eV too low, and that of an oxide of Al and Ti 1.5 eV too high. So a change in the barrier for electrons between insulators was no better than predicting none.", "caveats": ["By our own rule, a cell is partly crystallised if its cations' strongest Bragg peak is over half a perfect crystal's. Glassy ones have 0.15 to 0.4 of it, and some lie between.", "The hybrid's gaps of these glasses can miss those of real films by about 2 eV either way. Silica's is 9.9 eV against a measured 8.9 (Afanas'ev and Stesmans, 2000), and MgO's barriers on GaN are 2.3 eV for holes and 0.1 for electrons, against a measured 1.2 and 2.8 (Supardan and colleagues, 2019)."], "against_photoemission": "This very pair wasn't compared. In the check's TiO₂ on GaN, the insulator's conduction edge over the channel's valence edge is 0.53 eV above one group's measured value, and the barrier for holes is 0.34 eV above one group's measured value. This design may miss by another amount.", "quench_ps": 13.8, "partly_crystallised": false, "strongest_bragg_peak_of_the_cations": 0.318, "barriers_ev": {"electrons": 0.86, "holes": 0.853}, "r2scan_gap_at_one_k_point_ev": 2.151, "largest_force_left_ev_angstrom": 0.054, "structure_from_learned_potential": {"lattice_angstrom": [[9.567, 5.524, 0.0], [-9.567, 5.524, 0.0], [0.0, 0.0, 43.424]], "sites_fractional": [["Ga", 0.9967, 0.4955, 0.6399], ["Ga", 0.1655, 0.8345, 0.646], ["Ga", 0.9992, 0.0103, 0.6471], ["Ga", 0.1703, 0.3368, 0.6453], ["Ga", 0.3324, 0.6644, 0.6438], ["Ga", 0.3309, 0.1707, 0.6452], ["Ga", 0.5004, 0.5003, 0.6447], ["Ga", 0.6635, 0.8322, 0.645], ["Ga", 0.4956, 0.9916, 0.6502], ["Ga", 0.6587, 0.3268, 0.6485], ["Ga", 0.8301, 0.6697, 0.6478], ["Ga", 0.8345, 0.1739, 0.6482], ["N", 0.1625, 0.6651, 0.6304], ["N", 0.3344, 0.0019, 0.633], ["N", 0.1655, 0.1689, 0.6298], ["N", 0.3354, 0.5011, 0.6298], ["N", 0.4973, 0.8327, 0.6306], ["N", 0.4998, 0.334, 0.6303], ["N", 0.667, 0.6676, 0.6303], ["N", 0.8289, 0.0039, 0.6322], ["N", 0.6601, 0.1611, 0.6334], ["N", 0.8288, 0.4983, 0.6337], ["N", 0.9983, 0.8378, 0.6335], ["N", 0.0016, 0.3328, 0.63], ["Ga", 0.1671, 0.6674, 0.5854], ["Ga", 0.335, 0.0009, 0.5873], ["Ga", 0.1666, 0.1667, 0.5859], ["Ga", 0.3338, 0.4999, 0.5856], ["Ga", 0.5003, 0.8344, 0.5862], ["Ga", 0.5, 0.3333, 0.5862], ["Ga", 0.6665, 0.6668, 0.5861], ["Ga", 0.8329, 0.001, 0.587], ["Ga", 0.6651, 0.1651, 0.5879], ["Ga", 0.8308, 0.4996, 0.5867], ["Ga", 0.9996, 0.8344, 0.5874], ["Ga", 0.0001, 0.3316, 0.5854], ["N", 0.0, 0.5, 0.5716], ["N", 0.1667, 0.8333, 0.5716], ["N", 0.0, 0.0, 0.5716], ["N", 0.1667, 0.3333, 0.5716], ["N", 0.3333, 0.6667, 0.5716], ["N", 0.3333, 0.1667, 0.5716], ["N", 0.5, 0.5, 0.5716], ["N", 0.6667, 0.8333, 0.5716], ["N", 0.5, 0.0, 0.5716], ["N", 0.6667, 0.3333, 0.5716], ["N", 0.8333, 0.6667, 0.5716], ["N", 0.8333, 0.1667, 0.5716], ["Ga", 0.0, 0.5, 0.5265], ["Ga", 0.1667, 0.8333, 0.5265], ["Ga", 0.0, 0.0, 0.5265], ["Ga", 0.1667, 0.3333, 0.5265], ["Ga", 0.3333, 0.6667, 0.5265], ["Ga", 0.3333, 0.1667, 0.5265], ["Ga", 0.5, 0.5, 0.5265], ["Ga", 0.6667, 0.8333, 0.5265], ["Ga", 0.5, 0.0, 0.5265], ["Ga", 0.6667, 0.3333, 0.5265], ["Ga", 0.8333, 0.6667, 0.5265], ["Ga", 0.8333, 0.1667, 0.5265], ["N", 0.1667, 0.6667, 0.5118], ["N", 0.3333, 1.0, 0.5118], ["N", 0.1667, 0.1667, 0.5118], ["N", 0.3333, 0.5, 0.5118], ["N", 0.5, 0.8333, 0.5118], ["N", 0.5, 0.3333, 0.5118], ["N", 0.6667, 0.6667, 0.5118], ["N", 0.8333, 1.0, 0.5118], ["N", 0.6667, 0.1667, 0.5118], ["N", 0.8333, 0.5, 0.5118], ["N", 0.0, 0.8333, 0.5118], ["N", 1.0, 0.3333, 0.5118], ["Ga", 0.1667, 0.6667, 0.4667], ["Ga", 0.3333, 1.0, 0.4667], ["Ga", 0.1667, 0.1667, 0.4667], ["Ga", 0.3333, 0.5, 0.4667], ["Ga", 0.5, 0.8333, 0.4667], ["Ga", 0.5, 0.3333, 0.4667], ["Ga", 0.6667, 0.6667, 0.4667], ["Ga", 0.8333, 1.0, 0.4667], ["Ga", 0.6667, 0.1667, 0.4667], ["Ga", 0.8333, 0.5, 0.4667], ["Ga", 0.0, 0.8333, 0.4667], ["Ga", 1.0, 0.3333, 0.4667], ["N", 0.0, 0.5, 0.452], ["N", 0.1667, 0.8333, 0.452], ["N", 0.0, 0.0, 0.452], ["N", 0.1667, 0.3333, 0.452], ["N", 0.3333, 0.6667, 0.452], ["N", 0.3333, 0.1667, 0.452], ["N", 0.5, 0.5, 0.452], ["N", 0.6667, 0.8333, 0.452], ["N", 0.5, 0.0, 0.452], ["N", 0.6667, 0.3333, 0.452], ["N", 0.8333, 0.6667, 0.452], ["N", 0.8333, 0.1667, 0.452], ["Ga", 0.0, 0.5, 0.4069], ["Ga", 0.1667, 0.8333, 0.4069], ["Ga", 0.0, 0.0, 0.4069], ["Ga", 0.1667, 0.3333, 0.4069], ["Ga", 0.3333, 0.6667, 0.4069], ["Ga", 0.3333, 0.1667, 0.4069], ["Ga", 0.5, 0.5, 0.4069], ["Ga", 0.6667, 0.8333, 0.4069], ["Ga", 0.5, 0.0, 0.4069], ["Ga", 0.6667, 0.3333, 0.4069], ["Ga", 0.8333, 0.6667, 0.4069], ["Ga", 0.8333, 0.1667, 0.4069], ["N", 0.1667, 0.6667, 0.3922], ["N", 0.3333, 1.0, 0.3922], ["N", 0.1667, 0.1667, 0.3922], ["N", 0.3333, 0.5, 0.3922], ["N", 0.5, 0.8333, 0.3922], ["N", 0.5, 0.3333, 0.3922], ["N", 0.6667, 0.6667, 0.3922], ["N", 0.8333, 1.0, 0.3922], ["N", 0.6667, 0.1667, 0.3922], ["N", 0.8333, 0.5, 0.3922], ["N", 0.0, 0.8333, 0.3922], ["N", 1.0, 0.3333, 0.3922], ["H", 0.3333, 1.0, 0.3687], ["H", 0.1667, 0.1667, 0.3687], ["H", 0.3333, 0.5, 0.3687], ["H", 0.5, 0.8333, 0.3687], ["H", 0.6667, 0.6667, 0.3687], ["H", 0.6667, 0.1667, 0.3687], ["H", 0.8333, 0.5, 0.3687], ["H", 0.0, 0.8333, 0.3687], ["H", 1.0, 0.3333, 0.3687], ["Ga", 0.002, 0.5021, 0.9999], ["Ga", 0.1705, 0.84, 0.0006], ["Ga", 0.0034, 0.0015, 0.0008], ["Ga", 0.171, 0.3359, 0.0074], ["Ga", 0.3422, 0.6736, 0.9981], ["Ga", 0.3432, 0.1671, 0.9985], ["Ga", 0.5004, 0.4961, 0.9991], ["Ga", 0.6737, 0.8383, 0.0013], ["Ga", 0.5031, 0.0011, 0.0025], ["Ga", 0.6713, 0.338, 0.001], ["Ga", 0.8399, 0.6713, 0.9996], ["Ga", 0.8417, 0.1698, 0.0002], ["N", 0.1718, 0.6704, 0.0127], ["N", 0.3372, 0.002, 0.0161], ["N", 0.1744, 0.169, 0.0137], ["N", 0.3374, 0.5046, 0.0146], ["N", 0.5054, 0.8347, 0.0159], ["N", 0.5025, 0.333, 0.0161], ["N", 0.6681, 0.6661, 0.013], ["N", 0.8398, 0.0044, 0.0161], ["N", 0.674, 0.1701, 0.014], ["N", 0.8383, 0.505, 0.015], ["N", 0.0037, 0.8367, 0.0161], ["N", 0.0053, 0.3378, 0.0163], ["Ga", 0.1678, 0.6675, 0.0588], ["Ga", 0.3336, 0.0006, 0.0602], ["Ga", 0.1681, 0.1652, 0.06], ["Ga", 0.336, 0.5028, 0.0602], ["Ga", 0.5005, 0.8331, 0.0601], ["Ga", 0.4998, 0.3328, 0.0599], ["Ga", 0.6669, 0.6662, 0.059], ["Ga", 0.8341, 0.0006, 0.0603], ["Ga", 0.6676, 0.1673, 0.0596], ["Ga", 0.8339, 0.501, 0.0597], ["Ga", 0.0003, 0.8333, 0.0602], ["Ga", 0.9993, 0.3338, 0.061], ["N", 0.0, 0.5, 0.0745], ["N", 0.1667, 0.8333, 0.0745], ["N", 0.0, 0.0, 0.0745], ["N", 0.1667, 0.3333, 0.0745], ["N", 0.3333, 0.6667, 0.0745], ["N", 0.3333, 0.1667, 0.0745], ["N", 0.5, 0.5, 0.0745], ["N", 0.6667, 0.8333, 0.0745], ["N", 0.5, 0.0, 0.0745], ["N", 0.6667, 0.3333, 0.0745], ["N", 0.8333, 0.6667, 0.0745], ["N", 0.8333, 0.1667, 0.0745], ["Ga", 0.0, 0.5, 0.1196], ["Ga", 0.1667, 0.8333, 0.1196], ["Ga", 0.0, 0.0, 0.1196], ["Ga", 0.1667, 0.3333, 0.1196], ["Ga", 0.3333, 0.6667, 0.1196], ["Ga", 0.3333, 0.1667, 0.1196], ["Ga", 0.5, 0.5, 0.1196], ["Ga", 0.6667, 0.8333, 0.1196], ["Ga", 0.5, 0.0, 0.1196], ["Ga", 0.6667, 0.3333, 0.1196], ["Ga", 0.8333, 0.6667, 0.1196], ["Ga", 0.8333, 0.1667, 0.1196], ["N", 0.1667, 0.6667, 0.1344], ["N", 0.3333, 1.0, 0.1344], ["N", 0.1667, 0.1667, 0.1344], ["N", 0.3333, 0.5, 0.1344], ["N", 0.5, 0.8333, 0.1344], ["N", 0.5, 0.3333, 0.1344], ["N", 0.6667, 0.6667, 0.1344], ["N", 0.8333, 1.0, 0.1344], ["N", 0.6667, 0.1667, 0.1344], ["N", 0.8333, 0.5, 0.1344], ["N", 0.0, 0.8333, 0.1344], ["N", 1.0, 0.3333, 0.1344], ["Ga", 0.1667, 0.6667, 0.1794], ["Ga", 0.3333, 1.0, 0.1794], ["Ga", 0.1667, 0.1667, 0.1794], ["Ga", 0.3333, 0.5, 0.1794], ["Ga", 0.5, 0.8333, 0.1794], ["Ga", 0.5, 0.3333, 0.1794], ["Ga", 0.6667, 0.6667, 0.1794], ["Ga", 0.8333, 1.0, 0.1794], ["Ga", 0.6667, 0.1667, 0.1794], ["Ga", 0.8333, 0.5, 0.1794], ["Ga", 0.0, 0.8333, 0.1794], ["Ga", 1.0, 0.3333, 0.1794], ["N", 0.0, 0.5, 0.1942], ["N", 0.1667, 0.8333, 0.1942], ["N", 0.0, 0.0, 0.1942], ["N", 0.1667, 0.3333, 0.1942], ["N", 0.3333, 0.6667, 0.1942], ["N", 0.3333, 0.1667, 0.1942], ["N", 0.5, 0.5, 0.1942], ["N", 0.6667, 0.8333, 0.1942], ["N", 0.5, 0.0, 0.1942], ["N", 0.6667, 0.3333, 0.1942], ["N", 0.8333, 0.6667, 0.1942], ["N", 0.8333, 0.1667, 0.1942], ["Ga", 0.0, 0.5, 0.2392], ["Ga", 0.1667, 0.8333, 0.2392], ["Ga", 0.0, 0.0, 0.2392], ["Ga", 0.1667, 0.3333, 0.2392], ["Ga", 0.3333, 0.6667, 0.2392], ["Ga", 0.3333, 0.1667, 0.2392], ["Ga", 0.5, 0.5, 0.2392], ["Ga", 0.6667, 0.8333, 0.2392], ["Ga", 0.5, 0.0, 0.2392], ["Ga", 0.6667, 0.3333, 0.2392], ["Ga", 0.8333, 0.6667, 0.2392], ["Ga", 0.8333, 0.1667, 0.2392], ["N", 0.1667, 0.6667, 0.254], ["N", 0.3333, 1.0, 0.254], ["N", 0.1667, 0.1667, 0.254], ["N", 0.3333, 0.5, 0.254], ["N", 0.5, 0.8333, 0.254], ["N", 0.5, 0.3333, 0.254], ["N", 0.6667, 0.6667, 0.254], ["N", 0.8333, 1.0, 0.254], ["N", 0.6667, 0.1667, 0.254], ["N", 0.8333, 0.5, 0.254], ["N", 0.0, 0.8333, 0.254], ["N", 1.0, 0.3333, 0.254], ["H", 0.3333, 1.0, 0.2775], ["H", 0.1667, 0.1667, 0.2775], ["H", 0.3333, 0.5, 0.2775], ["H", 0.5, 0.8333, 0.2775], ["H", 0.6667, 0.6667, 0.2775], ["H", 0.6667, 0.1667, 0.2775], ["H", 0.8333, 0.5, 0.2775], ["H", 0.0, 0.8333, 0.2775], ["H", 1.0, 0.3333, 0.2775], ["O", 0.5964, 0.3043, 0.6885], ["O", 0.4541, 0.8526, 0.7484], ["O", 0.4223, 0.1625, 0.7412], ["Ti", 0.9577, 0.3417, 0.93], ["Ti", 0.8456, 0.2434, 0.7257], ["Ti", 0.6561, 0.6459, 0.7126], ["O", 0.3178, 0.3613, 0.7326], ["O", 0.6335, 0.9609, 0.8576], ["O", 0.3767, 0.0668, 0.8492], ["O", 0.6271, 0.485, 0.7375], ["O", 0.2933, 0.2996, 0.893], ["O", 0.8459, 0.1814, 0.7957], ["O", 0.4806, 0.3231, 0.8478], ["O", 0.6629, 0.2077, 0.8493], ["O", 0.898, 0.1898, 0.9595], ["O", 0.3898, 0.686, 0.9572], ["Ti", 0.2495, 0.0186, 0.7532], ["Ti", 0.5528, 0.8761, 0.9366], ["O", 0.8826, 0.7126, 0.9584], ["O", 0.1373, 0.4595, 0.9136], ["O", 0.0782, 0.6057, 0.8492], ["Ti", 0.7846, 0.8113, 0.7827], ["O", 0.8968, 0.9029, 0.9082], ["Ti", 0.0267, 0.2878, 0.809], ["O", 0.6106, 0.4704, 0.9043], ["Ta", 0.2264, 0.5974, 0.8305], ["Ti", 0.1217, 0.2058, 0.7132], ["O", 0.7314, 0.808, 0.7413], ["Ti", 0.6088, 0.8764, 0.7225], ["O", 0.6342, 0.3423, 0.7966], ["Ti", 0.3136, 0.5198, 0.7168], ["O", 0.9459, 0.5919, 0.7747], ["O", 0.4705, 0.9563, 0.9044], ["O", 0.1491, 0.1198, 0.855], ["Ti", 0.7802, 0.044, 0.8253], ["O", 0.8667, 0.9404, 0.8221], ["Ti", 0.5155, 0.7651, 0.8639], ["O", 0.3775, 0.1546, 0.957], ["O", 0.248, 0.7695, 0.9231], ["Ti", 0.315, 0.1449, 0.8758], ["O", 0.0517, 0.8527, 0.8398], ["O", 0.7925, 0.3569, 0.7453], ["Ta", 0.0772, 0.0039, 0.8124], ["O", 0.4799, 0.9716, 0.9606], ["O", 0.1872, 0.8152, 0.687], ["Ti", 0.9801, 0.6901, 0.8592], ["Ta", 0.4648, 0.3139, 0.714], ["O", 0.4826, 0.6492, 0.7301], ["O", 0.4307, 0.7153, 0.8229], ["Ti", 0.2889, 0.6402, 0.9169], ["O", 0.3174, 0.6537, 0.6858], ["O", 0.3171, 0.663, 0.872], ["O", 0.648, 0.8075, 0.687], ["O", 0.6534, 0.8915, 0.7939], ["Ti", 0.4735, 0.863, 0.7901], ["O", 0.2033, 0.8291, 0.7462], ["O", 0.7223, 0.0555, 0.7292], ["O", 0.8507, 0.2691, 0.6846], ["O", 0.2534, 0.7456, 0.7993], ["O", 0.5008, 0.4998, 0.6877], ["O", 0.5883, 0.6514, 0.8574], ["O", 0.1008, 0.1842, 0.7988], ["O", 0.0011, 0.1923, 0.908], ["Ti", 0.3435, 0.9854, 0.9309], ["Ti", 0.3034, 0.7917, 0.7106], ["O", 0.7983, 0.6671, 0.6894], ["O", 0.6617, 0.3557, 0.9595], ["O", 0.7963, 0.5594, 0.8514], ["Ta", 0.6344, 0.1273, 0.8893], ["O", 0.6977, 0.8864, 0.9599], ["O", 0.3133, 0.2037, 0.6863], ["O", 0.4752, 0.9298, 0.6921], ["Ta", 0.6138, 0.4977, 0.8632], ["Ti", 0.1247, 0.6492, 0.7675], ["O", 0.4605, 0.4367, 0.9593], ["O", 0.181, 0.4073, 0.8439], ["O", 0.981, 0.8884, 0.779], ["O", 0.0043, 0.0841, 0.6852], ["O", 0.9893, 0.7171, 0.9001], ["Ti", 0.5275, 0.1873, 0.8219], ["O", 0.9409, 0.187, 0.847], ["O", 0.2057, 0.596, 0.7363], ["O", 0.1426, 0.0709, 0.7358], ["Ti", 0.8804, 0.034, 0.9302], ["O", 0.5094, 0.0337, 0.8007], ["O", 0.4935, 0.1835, 0.9048], ["Ti", 0.1333, 0.2647, 0.8749], ["O", 0.1856, 0.3721, 0.6867], ["O", 0.7122, 0.0243, 0.9143], ["Ta", 0.0086, 0.8452, 0.9315], ["O", 0.505, 0.7364, 0.9071], ["O", 0.2114, 0.0013, 0.9063], ["Ti", 0.5201, 0.3373, 0.9377], ["O", 0.9989, 0.0017, 0.9585], ["O", 0.7314, 0.6387, 0.7892], ["O", 0.2539, 0.0513, 0.7949], ["O", 0.1717, 0.889, 0.9596], ["O", 0.9778, 0.4632, 0.959], ["Ti", 0.7479, 0.4701, 0.7684], ["O", 0.1138, 0.4813, 0.7951], ["O", 0.0135, 0.2571, 0.7362], ["O", 0.7926, 0.2834, 0.907]]}, "structure_after_r2scan": {"lattice_angstrom": [[9.567, 5.524, 0.0], [-9.567, 5.524, 0.0], [0.0, 0.0, 43.424]], "sites_fractional": [["Ga", 0.9966, 0.4963, 0.6402], ["Ga", 0.1622, 0.8309, 0.646], ["Ga", 0.9973, 0.0081, 0.6469], ["Ga", 0.1677, 0.3357, 0.6456], ["Ga", 0.3322, 0.6644, 0.6444], ["Ga", 0.3272, 0.1684, 0.6449], ["Ga", 0.4978, 0.4981, 0.6449], ["Ga", 0.6607, 0.8302, 0.6482], ["Ga", 0.4906, 0.9943, 0.6477], ["Ga", 0.656, 0.3258, 0.6482], ["Ga", 0.8289, 0.667, 0.6467], ["Ga", 0.8305, 0.171, 0.6476], ["N", 0.1633, 0.6637, 0.6301], ["N", 0.3275, 0.9997, 0.6318], ["N", 0.1628, 0.1687, 0.6298], ["N", 0.3335, 0.5002, 0.6301], ["N", 0.4979, 0.833, 0.6313], ["N", 0.4969, 0.3325, 0.6302], ["N", 0.6639, 0.6672, 0.631], ["N", 0.8253, 0.0003, 0.6329], ["N", 0.6585, 0.1619, 0.6325], ["N", 0.8275, 0.4961, 0.633], ["N", 0.996, 0.8362, 0.633], ["N", 0.9991, 0.3317, 0.6304], ["Ga", 0.1675, 0.6673, 0.5854], ["Ga", 0.3334, 0.0005, 0.5868], ["Ga", 0.1663, 0.1669, 0.5859], ["Ga", 0.3336, 0.4998, 0.586], ["Ga", 0.501, 0.8342, 0.5868], ["Ga", 0.4996, 0.3333, 0.5862], ["Ga", 0.6658, 0.6672, 0.5866], ["Ga", 0.8316, 0.9998, 0.5875], ["Ga", 0.665, 0.1656, 0.5874], ["Ga", 0.8307, 0.4991, 0.5865], ["Ga", 0.9995, 0.8345, 0.5873], ["Ga", 0.0002, 0.3316, 0.5856], ["N", 0.0, 0.5, 0.5716], ["N", 0.1667, 0.8333, 0.5716], ["N", 0.0, 0.0, 0.5716], ["N", 0.1667, 0.3333, 0.5716], ["N", 0.3333, 0.6667, 0.5716], ["N", 0.3333, 0.1667, 0.5716], ["N", 0.5, 0.5, 0.5716], ["N", 0.6667, 0.8333, 0.5716], ["N", 0.5, 0.0, 0.5716], ["N", 0.6667, 0.3333, 0.5716], ["N", 0.8333, 0.6667, 0.5716], ["N", 0.8333, 0.1667, 0.5716], ["Ga", 0.0, 0.5, 0.5265], ["Ga", 0.1667, 0.8333, 0.5265], ["Ga", 0.0, 0.0, 0.5265], ["Ga", 0.1667, 0.3333, 0.5265], ["Ga", 0.3333, 0.6667, 0.5265], ["Ga", 0.3333, 0.1667, 0.5265], ["Ga", 0.5, 0.5, 0.5265], ["Ga", 0.6667, 0.8333, 0.5265], ["Ga", 0.5, 0.0, 0.5265], ["Ga", 0.6667, 0.3333, 0.5265], ["Ga", 0.8333, 0.6667, 0.5265], ["Ga", 0.8333, 0.1667, 0.5265], ["N", 0.1667, 0.6667, 0.5118], ["N", 0.3333, 1.0, 0.5118], ["N", 0.1667, 0.1667, 0.5118], ["N", 0.3333, 0.5, 0.5118], ["N", 0.5, 0.8333, 0.5118], ["N", 0.5, 0.3333, 0.5118], ["N", 0.6667, 0.6667, 0.5118], ["N", 0.8333, 1.0, 0.5118], ["N", 0.6667, 0.1667, 0.5118], ["N", 0.8333, 0.5, 0.5118], ["N", 0.0, 0.8333, 0.5118], ["N", 1.0, 0.3333, 0.5118], ["Ga", 0.1667, 0.6667, 0.4667], ["Ga", 0.3333, 1.0, 0.4667], ["Ga", 0.1667, 0.1667, 0.4667], ["Ga", 0.3333, 0.5, 0.4667], ["Ga", 0.5, 0.8333, 0.4667], ["Ga", 0.5, 0.3333, 0.4667], ["Ga", 0.6667, 0.6667, 0.4667], ["Ga", 0.8333, 1.0, 0.4667], ["Ga", 0.6667, 0.1667, 0.4667], ["Ga", 0.8333, 0.5, 0.4667], ["Ga", 0.0, 0.8333, 0.4667], ["Ga", 1.0, 0.3333, 0.4667], ["N", 0.0, 0.5, 0.452], ["N", 0.1667, 0.8333, 0.452], ["N", 0.0, 0.0, 0.452], ["N", 0.1667, 0.3333, 0.452], ["N", 0.3333, 0.6667, 0.452], ["N", 0.3333, 0.1667, 0.452], ["N", 0.5, 0.5, 0.452], ["N", 0.6667, 0.8333, 0.452], ["N", 0.5, 0.0, 0.452], ["N", 0.6667, 0.3333, 0.452], ["N", 0.8333, 0.6667, 0.452], ["N", 0.8333, 0.1667, 0.452], ["Ga", 0.0, 0.5, 0.4069], ["Ga", 0.1667, 0.8333, 0.4069], ["Ga", 0.0, 0.0, 0.4069], ["Ga", 0.1667, 0.3333, 0.4069], ["Ga", 0.3333, 0.6667, 0.4069], ["Ga", 0.3333, 0.1667, 0.4069], ["Ga", 0.5, 0.5, 0.4069], ["Ga", 0.6667, 0.8333, 0.4069], ["Ga", 0.5, 0.0, 0.4069], ["Ga", 0.6667, 0.3333, 0.4069], ["Ga", 0.8333, 0.6667, 0.4069], ["Ga", 0.8333, 0.1667, 0.4069], ["N", 0.1667, 0.6667, 0.3922], ["N", 0.3333, 1.0, 0.3922], ["N", 0.1667, 0.1667, 0.3922], ["N", 0.3333, 0.5, 0.3922], ["N", 0.5, 0.8333, 0.3922], ["N", 0.5, 0.3333, 0.3922], ["N", 0.6667, 0.6667, 0.3922], ["N", 0.8333, 1.0, 0.3922], ["N", 0.6667, 0.1667, 0.3922], ["N", 0.8333, 0.5, 0.3922], ["N", 0.0, 0.8333, 0.3922], ["N", 1.0, 0.3333, 0.3922], ["H", 0.3333, 1.0, 0.3687], ["H", 0.1667, 0.1667, 0.3687], ["H", 0.3333, 0.5, 0.3687], ["H", 0.5, 0.8333, 0.3687], ["H", 0.6667, 0.6667, 0.3687], ["H", 0.6667, 0.1667, 0.3687], ["H", 0.8333, 0.5, 0.3687], ["H", 0.0, 0.8333, 0.3687], ["H", 1.0, 0.3333, 0.3687], ["Ga", 0.0029, 0.4998, 0.9984], ["Ga", 0.1702, 0.8386, 0.0001], ["Ga", 0.0025, 0.9996, 0.0005], ["Ga", 0.17, 0.3344, 0.0069], ["Ga", 0.3406, 0.6711, 0.998], ["Ga", 0.3427, 0.1662, 0.9985], ["Ga", 0.5, 0.4948, 0.9987], ["Ga", 0.6727, 0.8363, 0.0011], ["Ga", 0.5011, 0.9984, 0.0023], ["Ga", 0.6707, 0.3362, 0.0006], ["Ga", 0.8401, 0.6696, 0.9993], ["Ga", 0.8404, 0.1678, 0.0001], ["N", 0.1708, 0.6688, 0.0125], ["N", 0.3361, 0.0009, 0.0161], ["N", 0.1736, 0.1676, 0.0135], ["N", 0.3369, 0.5027, 0.0145], ["N", 0.5045, 0.8326, 0.0159], ["N", 0.5027, 0.332, 0.0159], ["N", 0.6685, 0.6647, 0.013], ["N", 0.839, 0.0024, 0.0159], ["N", 0.6722, 0.1678, 0.0139], ["N", 0.8393, 0.5028, 0.0143], ["N", 0.0037, 0.8356, 0.0158], ["N", 0.004, 0.3357, 0.016], ["Ga", 0.1673, 0.6671, 0.0586], ["Ga", 0.3333, 0.0002, 0.0602], ["Ga", 0.1679, 0.165, 0.0599], ["Ga", 0.3357, 0.5024, 0.06], ["Ga", 0.5004, 0.833, 0.0601], ["Ga", 0.5001, 0.3329, 0.0598], ["Ga", 0.6671, 0.6661, 0.0589], ["Ga", 0.8339, 0.0003, 0.0601], ["Ga", 0.6674, 0.167, 0.0594], ["Ga", 0.8343, 0.5008, 0.0593], ["Ga", 0.0003, 0.8332, 0.06], ["Ga", 0.999, 0.3339, 0.0607], ["N", 0.0, 0.5, 0.0745], ["N", 0.1667, 0.8333, 0.0745], ["N", 0.0, 0.0, 0.0745], ["N", 0.1667, 0.3333, 0.0745], ["N", 0.3333, 0.6667, 0.0745], ["N", 0.3333, 0.1667, 0.0745], ["N", 0.5, 0.5, 0.0745], ["N", 0.6667, 0.8333, 0.0745], ["N", 0.5, 0.0, 0.0745], ["N", 0.6667, 0.3333, 0.0745], ["N", 0.8333, 0.6667, 0.0745], ["N", 0.8333, 0.1667, 0.0745], ["Ga", 0.0, 0.5, 0.1196], ["Ga", 0.1667, 0.8333, 0.1196], ["Ga", 0.0, 0.0, 0.1196], ["Ga", 0.1667, 0.3333, 0.1196], ["Ga", 0.3333, 0.6667, 0.1196], ["Ga", 0.3333, 0.1667, 0.1196], ["Ga", 0.5, 0.5, 0.1196], ["Ga", 0.6667, 0.8333, 0.1196], ["Ga", 0.5, 0.0, 0.1196], ["Ga", 0.6667, 0.3333, 0.1196], ["Ga", 0.8333, 0.6667, 0.1196], ["Ga", 0.8333, 0.1667, 0.1196], ["N", 0.1667, 0.6667, 0.1344], ["N", 0.3333, 1.0, 0.1344], ["N", 0.1667, 0.1667, 0.1344], ["N", 0.3333, 0.5, 0.1344], ["N", 0.5, 0.8333, 0.1344], ["N", 0.5, 0.3333, 0.1344], ["N", 0.6667, 0.6667, 0.1344], ["N", 0.8333, 1.0, 0.1344], ["N", 0.6667, 0.1667, 0.1344], ["N", 0.8333, 0.5, 0.1344], ["N", 0.0, 0.8333, 0.1344], ["N", 1.0, 0.3333, 0.1344], ["Ga", 0.1667, 0.6667, 0.1794], ["Ga", 0.3333, 1.0, 0.1794], ["Ga", 0.1667, 0.1667, 0.1794], ["Ga", 0.3333, 0.5, 0.1794], ["Ga", 0.5, 0.8333, 0.1794], ["Ga", 0.5, 0.3333, 0.1794], ["Ga", 0.6667, 0.6667, 0.1794], ["Ga", 0.8333, 1.0, 0.1794], ["Ga", 0.6667, 0.1667, 0.1794], ["Ga", 0.8333, 0.5, 0.1794], ["Ga", 0.0, 0.8333, 0.1794], ["Ga", 1.0, 0.3333, 0.1794], ["N", 0.0, 0.5, 0.1942], ["N", 0.1667, 0.8333, 0.1942], ["N", 0.0, 0.0, 0.1942], ["N", 0.1667, 0.3333, 0.1942], ["N", 0.3333, 0.6667, 0.1942], ["N", 0.3333, 0.1667, 0.1942], ["N", 0.5, 0.5, 0.1942], ["N", 0.6667, 0.8333, 0.1942], ["N", 0.5, 0.0, 0.1942], ["N", 0.6667, 0.3333, 0.1942], ["N", 0.8333, 0.6667, 0.1942], ["N", 0.8333, 0.1667, 0.1942], ["Ga", 0.0, 0.5, 0.2392], ["Ga", 0.1667, 0.8333, 0.2392], ["Ga", 0.0, 0.0, 0.2392], ["Ga", 0.1667, 0.3333, 0.2392], ["Ga", 0.3333, 0.6667, 0.2392], ["Ga", 0.3333, 0.1667, 0.2392], ["Ga", 0.5, 0.5, 0.2392], ["Ga", 0.6667, 0.8333, 0.2392], ["Ga", 0.5, 0.0, 0.2392], ["Ga", 0.6667, 0.3333, 0.2392], ["Ga", 0.8333, 0.6667, 0.2392], ["Ga", 0.8333, 0.1667, 0.2392], ["N", 0.1667, 0.6667, 0.254], ["N", 0.3333, 1.0, 0.254], ["N", 0.1667, 0.1667, 0.254], ["N", 0.3333, 0.5, 0.254], ["N", 0.5, 0.8333, 0.254], ["N", 0.5, 0.3333, 0.254], ["N", 0.6667, 0.6667, 0.254], ["N", 0.8333, 1.0, 0.254], ["N", 0.6667, 0.1667, 0.254], ["N", 0.8333, 0.5, 0.254], ["N", 0.0, 0.8333, 0.254], ["N", 1.0, 0.3333, 0.254], ["H", 0.3333, 1.0, 0.2775], ["H", 0.1667, 0.1667, 0.2775], ["H", 0.3333, 0.5, 0.2775], ["H", 0.5, 0.8333, 0.2775], ["H", 0.6667, 0.6667, 0.2775], ["H", 0.6667, 0.1667, 0.2775], ["H", 0.8333, 0.5, 0.2775], ["H", 0.0, 0.8333, 0.2775], ["H", 1.0, 0.3333, 0.2775], ["O", 0.591, 0.2985, 0.688], ["O", 0.4452, 0.8448, 0.7456], ["O", 0.4142, 0.1522, 0.7419], ["Ti", 0.9538, 0.3286, 0.9289], ["Ti", 0.8344, 0.2235, 0.7257], ["Ti", 0.6567, 0.6323, 0.7116], ["O", 0.3141, 0.3527, 0.7321], ["O", 0.6247, 0.9468, 0.8581], ["O", 0.3687, 0.0565, 0.8498], ["O", 0.6228, 0.4703, 0.7374], ["O", 0.2909, 0.298, 0.8939], ["O", 0.8377, 0.175, 0.797], ["O", 0.4737, 0.3112, 0.8478], ["O", 0.6578, 0.1911, 0.8496], ["O", 0.8902, 0.1816, 0.9593], ["O", 0.3828, 0.6785, 0.957], ["Ti", 0.2413, 0.0113, 0.7545], ["Ti", 0.5394, 0.8627, 0.9368], ["O", 0.8833, 0.7052, 0.9583], ["O", 0.1287, 0.4335, 0.9073], ["O", 0.0834, 0.6142, 0.8473], ["Ti", 0.7777, 0.7902, 0.7836], ["O", 0.8895, 0.8921, 0.9084], ["Ti", 0.0223, 0.2847, 0.8093], ["O", 0.608, 0.4616, 0.9033], ["Ta", 0.2235, 0.5917, 0.8291], ["Ti", 0.118, 0.2001, 0.7136], ["O", 0.7505, 0.7842, 0.7409], ["Ti", 0.6179, 0.8513, 0.732], ["O", 0.6247, 0.3234, 0.797], ["Ti", 0.3157, 0.5168, 0.7169], ["O", 0.9371, 0.5778, 0.7711], ["O", 0.4603, 0.9473, 0.9051], ["O", 0.1449, 0.121, 0.8552], ["Ti", 0.7815, 0.0532, 0.8291], ["O", 0.8481, 0.9354, 0.8206], ["Ti", 0.5102, 0.7518, 0.863], ["O", 0.3762, 0.1549, 0.9569], ["O", 0.235, 0.7452, 0.9202], ["Ti", 0.3044, 0.1396, 0.8745], ["O", 0.0328, 0.848, 0.8422], ["O", 0.7759, 0.3334, 0.7455], ["Ta", 0.0656, 0.9979, 0.8136], ["O", 0.4693, 0.9621, 0.961], ["O", 0.1595, 0.7854, 0.6862], ["Ti", 0.9738, 0.6832, 0.8595], ["Ta", 0.4583, 0.3022, 0.7142], ["O", 0.484, 0.6359, 0.7334], ["O", 0.4296, 0.7093, 0.8218], ["Ti", 0.2807, 0.6232, 0.9157], ["O", 0.3316, 0.66, 0.6866], ["O", 0.3139, 0.6457, 0.8707], ["O", 0.6429, 0.7972, 0.6906], ["O", 0.6319, 0.8536, 0.7815], ["Ti", 0.4625, 0.8472, 0.7874], ["O", 0.1977, 0.8243, 0.7452], ["O", 0.715, 0.0361, 0.7288], ["O", 0.8434, 0.2544, 0.6851], ["O", 0.252, 0.7345, 0.7964], ["O", 0.4939, 0.492, 0.6879], ["O", 0.585, 0.6398, 0.8567], ["O", 0.089, 0.1762, 0.7984], ["O", 0.9898, 0.1766, 0.9087], ["Ti", 0.3431, 0.9897, 0.9312], ["Ti", 0.3029, 0.7985, 0.7079], ["O", 0.7939, 0.6498, 0.688], ["O", 0.6638, 0.3507, 0.9589], ["O", 0.7935, 0.5439, 0.8509], ["Ta", 0.6267, 0.1175, 0.8902], ["O", 0.6911, 0.8772, 0.9594], ["O", 0.3084, 0.1941, 0.6862], ["O", 0.4429, 0.9444, 0.6885], ["Ta", 0.6107, 0.486, 0.8621], ["Ti", 0.1194, 0.6423, 0.7644], ["O", 0.4639, 0.4374, 0.9589], ["O", 0.1742, 0.3997, 0.843], ["O", 0.9747, 0.8737, 0.7812], ["O", 0.005, 0.0768, 0.6855], ["O", 0.9832, 0.7073, 0.9005], ["Ti", 0.5208, 0.1709, 0.8217], ["O", 0.9344, 0.186, 0.8488], ["O", 0.1975, 0.5802, 0.7358], ["O", 0.1353, 0.0651, 0.7374], ["Ti", 0.8677, 0.0184, 0.931], ["O", 0.509, 0.0196, 0.8008], ["O", 0.4905, 0.177, 0.9058], ["Ti", 0.1326, 0.2748, 0.8781], ["O", 0.183, 0.369, 0.6871], ["O", 0.7016, 0.0135, 0.9147], ["Ta", 0.0067, 0.8388, 0.9311], ["O", 0.496, 0.7287, 0.9068], ["O", 0.2066, 0.9943, 0.9063], ["Ti", 0.5225, 0.3362, 0.9375], ["O", 0.9957, 0.9945, 0.9583], ["O", 0.722, 0.6187, 0.7917], ["O", 0.2423, 0.0438, 0.7964], ["O", 0.1733, 0.8828, 0.9588], ["O", 0.997, 0.4622, 0.9573], ["Ti", 0.7402, 0.4513, 0.7679], ["O", 0.1056, 0.4724, 0.7947], ["O", 0.0044, 0.2444, 0.7364], ["O", 0.7885, 0.2744, 0.9071]]}, "definitions": "The barrier for holes is the channel's valence edge less the insulator's, and that for electrons is the insulator's conduction edge less the channel's. By our own rule, the glass's valence edge passes over one filled level for every 20 anions, which in oxides usually puts it 0.2 to 0.7 eV under the highest, and with nitrogen can put it further. Its conduction edge passes over up to as many empty levels that are spread over fewer than ten atoms.", "run_times": ["r²SCAN and HSE06 on the channel's crystal (4 atoms): 11 s on 16 vCPUs (Intel Xeon).", "melt, quench and vibrations of the glass with PET-MAD, 6 runs (93 atoms): 1,829 to 2,070 s each on 4 vCPUs (AMD EPYC).", "r²SCAN relaxation of the glass in the DFT code, 6 runs (93 atoms): 192 to 493 s each on 16 vCPUs (AMD EPYC, Intel Xeon).", "levels of the glass in the DFT code, once with HSE06 and twice with dielectric-dependent PBE0, 6 runs (93 atoms): 245 to 669 s each on 16 vCPUs (AMD EPYC, Intel Xeon).", "melt and quench of the insulator on the channel with PET-MAD, 10 runs (270 atoms): 839 to 1,873 s each on 16 vCPUs (AMD EPYC, Intel Xeon).", "r²SCAN relaxation of the stack in the DFT code, 10 runs (360 atoms): 321 to 959 s each on 16 vCPUs (AMD EPYC, Intel Xeon)."]}